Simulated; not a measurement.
{"material": "amorphous SiO₂/largely crystalline HfO₂ with an oxide layer of 50% Be and 50% Sn", "family": "dipole layers between amorphous silica and largely crystalline hafnia", "design": {"dopant": "Sn", "codopant": "Be", "share": 50}, "added_cations_1e14_per_cm2": {"Be": 3.63, "Sn": 3.63}, "method": "Learned potentials made this structure. NEP89 quenched the two films, and PET-MAD relaxed them, and then, with every mass set to 25 u, melted the middle of the stack at 5000 K, held it at 3200 K for 4.5 ps, cooled it to 1400 K in 9 ps and then to 100 K, and relaxed it. r²SCAN at 500 eV (PAW, Γ point, dipole correction) then relaxed it for up to 12 steps, towards 0.12 eV/Å. Atoms tagged 0 stayed where the potentials put them, and those tagged 2 moved as one body. The undoped stacks' and crystalline oxides' values were calculated beforehand in the DFT code, with the same PAW files. A threshold shift is the vacuum step of a blank, which is the same stack with a layer of HfO₂, less this stack's.", "check_against_measurements": "This method missed its check: for six elements, differences between mean shifts were 0.32 V off, where 0.25 was allowed and predicting no change gives 0.44. That supports a large change's direction, and not its size. The other quantities are unchecked. No measured shift was compared for Be. No measured shift was compared for Sn.", "limits": "There is no silicon channel, gate metal or fixed charge, and the layer was put at the interface by hand. The potentials have no explicit long-range electrostatics. PET-MAD's energies favour large dipoles more than r²SCAN's do, so it probably exaggerates differences between layers. The slab's free faces can set its gap. The melt's height is fixed by an assumed volume for each oxide, which the added thickness mostly repeats.", "note": "This is one small glass. Its step scatters from glass to glass by 0.6 to 1.2 V, depending on the layer, so only the mean of many is a prediction. A state's shares are as the DFT code divides it among the atoms, and another division would give other shares.", "zero_of_the_shifts": "The blank only adds HfO₂ to HfO₂, which should shift nothing, yet its vacuum step lies 0.26 ± 0.05 V from that of the stack with no layer, for an unknown cause. So the zero of these shifts is unsure by about that much, and those from the blank were mostly more negative than the measured ones.", "threshold_shift_of_all_cells_V": {"mean": -0.002, "standard_error": 0.074, "cells": 120, "mean_from_the_stack_with_no_layer": 0.257}, "r2SCAN": {"vacuum_step_hafnia_less_silica_eV": -0.496, "slab_gap_eV": 3.024, "highest_filled_state_shares": {"Si": 0.0, "O": 0.94, "Hf": 0.06, "Sn": 0.0, "Be": 0.0}, "lowest_empty_state_shares": {"Si": 0.01, "O": 0.58, "Hf": 0.15, "Sn": 0.24, "Be": 0.02}, "threshold_shift_V": -0.665, "largest_force_left_eV_per_angstrom": 0.044, "dopants": {"Be": {"effective_coordination_number": 3.38, "oxygen_bond_angstrom": 1.605, "share_of_its_oxygens_on_Si": 0.43, "share_of_its_oxygens_on_Hf": 0.71}, "Sn": {"effective_coordination_number": 5.15, "oxygen_bond_angstrom": 2.043, "share_of_its_oxygens_on_Si": 0.17, "share_of_its_oxygens_on_Hf": 0.78}}, "Si_O_Si_bridges": 44, "oxygens_on_one_Si": 9, "O_O_bonds": 0}, "structure_from_the_learned_potentials": {"cell_angstrom": [10.5, 10.5, 29.0], "elements": "Si Si O O Si O Si O Si Si O O O O O O Si O O Si O O Si O O O O O Si O O O O Si O O Si Si O O Si O Si Si O O Si Si O O O O O O Si O O O O O O O Si O O Si O Si Si O O Si O O O O O O Hf O Hf O O O Hf O O O O O O O Hf O O Hf O O O Hf O Hf Hf Hf Hf O Hf O Hf Hf O Hf O O O O O Hf O O Hf Hf O O Hf Hf O O O O O O O O O Hf Hf O O O Hf O Hf Hf O Sn O O O O Be O Sn Be Be O Sn O O O O O Be Sn", "tags": "01010000111000011101111001001111111001100001110001010110001110011110111022211112211121111122122211112122122121122121211221212111121112221121111211111111111111111111", "positions_angstrom": [[4.026, 0.804, 6.284], [7.891, 4.602, 11.226], [7.85, 9.579, 5.438], [7.811, 5.95, 10.255], [6.425, 9.243, 6.196], [7.815, 1.216, 8.652], [9.622, 6.257, 6.113], [5.628, 2.714, 8.931], [4.608, 8.078, 10.594], [2.658, 2.711, 11.176], [1.41, 3.718, 11.5], [0.784, 2.546, 5.593], [5.471, 4.987, 5.644], [0.204, 5.222, 5.413], [9.85, 6.064, 7.732], [5.831, 7.702, 9.601], [6.852, 2.018, 9.737], [1.467, 10.206, 9.785], [6.724, 6.075, 7.705], [6.526, 6.27, 9.275], [10.133, 4.28, 9.59], [3.805, 3.665, 10.556], [10.414, 3.481, 10.96], [9.876, 7.841, 5.766], [8.093, 5.905, 5.604], [4.819, 0.658, 13.214], [2.8, 4.302, 5.532], [1.184, 4.244, 7.606], [7.711, 8.39, 13.427], [6.374, 1.08, 10.98], [1.579, 6.045, 9.48], [2.383, 1.959, 9.569], [4.307, 5.386, 14.012], [4.653, 3.957, 9.233], [5.473, 5.204, 9.81], [3.598, 0.368, 7.817], [8.024, 10.09, 8.561], [1.683, 7.247, 10.568], [3.084, 7.956, 10.074], [4.524, 2.376, 6.128], [1.084, 0.961, 5.896], [5.212, 10.276, 5.812], [9.383, 9.387, 6.008], [9.571, 8.858, 11.091], [9.319, 4.23, 11.947], [3.445, 2.871, 12.905], [1.238, 4.073, 5.994], [2.177, 0.593, 8.606], [4.113, 4.438, 7.785], [4.478, 8.676, 16.671], [6.049, 7.687, 5.797], [4.783, 9.588, 11.092], [2.629, 0.649, 5.415], [8.462, 9.428, 10.005], [3.925, 3.727, 14.246], [6.734, 9.429, 7.798], [9.28, 9.691, 7.613], [1.032, 0.646, 7.484], [7.636, 3.27, 10.365], [10.336, 1.859, 10.758], [0.202, 7.904, 10.419], [10.432, 10.447, 5.315], [4.257, 4.004, 6.227], [8.82, 8.057, 12.277], [4.809, 7.009, 11.845], [0.864, 0.604, 11.035], [10.405, 10.066, 11.805], [0.467, 5.274, 8.626], [5.729, 0.012, 12.038], [4.394, 8.636, 14.077], [1.902, 6.904, 12.148], [6.55, 6.152, 6.111], [5.439, 9.799, 22.874], [7.905, 8.38, 21.531], [2.89, 9.923, 22.987], [8.306, 8.797, 14.849], [8.692, 4.623, 17.697], [0.125, 1.176, 20.937], [10.398, 4.154, 15.244], [10.412, 9.95, 23.03], [9.741, 1.376, 22.677], [1.612, 1.046, 17.354], [0.169, 8.247, 20.971], [0.341, 2.366, 14.515], [9.508, 4.713, 22.544], [1.265, 6.372, 19.194], [6.774, 6.082, 19.34], [9.636, 0.654, 16.564], [4.478, 6.822, 18.486], [9.586, 7.736, 16.957], [3.001, 6.58, 22.914], [7.929, 4.528, 21.36], [5.132, 1.459, 18.797], [0.504, 3.039, 22.823], [8.374, 6.406, 23.005], [6.661, 9.984, 21.304], [0.678, 9.385, 14.632], [6.758, 4.895, 12.38], [5.312, 4.948, 20.923], [2.741, 3.05, 17.428], [5.469, 1.324, 21.068], [5.208, 8.737, 18.649], [4.144, 8.262, 22.425], [1.834, 3.035, 21.298], [7.96, 6.519, 17.806], [2.657, 8.289, 21.011], [1.546, 9.986, 21.38], [3.857, 4.778, 17.341], [4.196, 1.076, 22.678], [0.134, 8.168, 18.806], [0.18, 4.706, 20.934], [9.566, 8.055, 22.582], [0.314, 6.466, 22.886], [5.382, 8.309, 20.716], [2.734, 4.827, 21.07], [6.414, 10.353, 19.278], [5.722, 1.766, 23.685], [5.179, 4.754, 18.931], [1.542, 8.676, 17.351], [8.592, 2.986, 23.386], [6.87, 6.354, 21.487], [8.154, 9.69, 16.627], [7.98, 0.896, 21.956], [1.414, 3.108, 19.216], [4.264, 4.963, 22.579], [6.705, 4.889, 14.577], [6.236, 5.922, 16.295], [3.987, 3.056, 19.246], [3.819, 10.216, 18.718], [3.42, 3.04, 22.748], [1.253, 10.016, 19.344], [6.832, 6.997, 13.599], [9.276, 2.638, 18.95], [5.492, 6.792, 22.861], [2.674, 1.171, 21.156], [1.627, 6.49, 21.316], [4.282, 6.629, 16.508], [7.007, 8.324, 17.682], [5.952, 4.319, 23.365], [9.308, 6.607, 19.254], [4.64, 10.223, 15.268], [0.173, 6.05, 14.815], [0.004, 4.668, 18.86], [6.781, 2.833, 22.446], [4.243, 1.681, 17.031], [10.342, 0.996, 18.651], [2.178, 1.176, 11.913], [2.787, 3.534, 15.356], [8.422, 4.204, 14.998], [5.464, 3.354, 14.668], [8.044, 3.344, 18.346], [0.792, 4.115, 17.026], [3.374, 7.109, 13.419], [3.282, 1.255, 13.284], [2.297, 10.06, 18.128], [2.624, 6.96, 15.317], [0.889, 0.698, 15.396], [9.242, 9.777, 18.664], [6.463, 0.057, 16.064], [2.854, 0.675, 14.714], [6.851, 9.613, 12.774], [6.506, 3.153, 18.557], [6.115, 6.348, 12.389], [0.74, 7.736, 15.669]]}, "structure_after_r2SCAN": {"cell_angstrom": [10.5, 10.5, 29.0], "elements": "Si Si O O Si O Si O Si Si O O O O O O Si O O Si O O Si O O O O O Si O O O O Si O O Si Si O O Si O Si Si O O Si Si O O O O O O Si O O O O O O O Si O O Si O Si Si O O Si O O O O O O Hf O Hf O O O Hf O O O O O O O Hf O O Hf O O O Hf O Hf Hf Hf Hf O Hf O Hf Hf O Hf O O O O O Hf O O Hf Hf O O Hf Hf O O O O O O O O O Hf Hf O O O Hf O Hf Hf O Sn O O O O Be O Sn Be Be O Sn O O O O O Be Sn", "tags": "01010000111000011101111001001111111001100001110001010110001110011110111022211112211121111122122211112122122121122121211221212111121112221121111211111111111111111111", "positions_angstrom": [[4.026, 0.804, 6.284], [7.881, 4.618, 11.173], [7.85, 9.579, 5.438], [7.823, 5.99, 10.237], [6.425, 9.243, 6.196], [7.815, 1.216, 8.652], [9.622, 6.257, 6.113], [5.628, 2.714, 8.931], [4.563, 8.12, 10.505], [2.627, 2.716, 11.087], [1.361, 3.691, 11.476], [0.784, 2.546, 5.593], [5.471, 4.987, 5.644], [0.204, 5.222, 5.413], [9.85, 6.064, 7.732], [5.785, 7.708, 9.528], [6.859, 2.029, 9.724], [1.422, 10.209, 9.752], [6.724, 6.075, 7.705], [6.526, 6.29, 9.264], [10.119, 4.313, 9.592], [3.691, 3.771, 10.456], [10.372, 3.466, 10.935], [9.876, 7.841, 5.766], [8.093, 5.905, 5.604], [4.742, 0.646, 13.151], [2.8, 4.302, 5.532], [1.184, 4.244, 7.606], [7.569, 8.372, 13.361], [6.358, 1.132, 10.984], [1.583, 6.098, 9.392], [2.404, 1.967, 9.516], [4.226, 5.324, 13.805], [4.66, 3.971, 9.22], [5.517, 5.188, 9.806], [3.598, 0.368, 7.817], [8.024, 10.09, 8.561], [1.62, 7.299, 10.466], [3.027, 8.02, 10.01], [4.524, 2.376, 6.128], [1.084, 0.961, 5.896], [5.212, 10.276, 5.812], [9.383, 9.387, 6.008], [9.495, 8.839, 11.082], [9.288, 4.217, 11.935], [3.451, 2.784, 12.669], [1.238, 4.073, 5.994], [2.177, 0.593, 8.606], [4.113, 4.438, 7.785], [4.404, 8.436, 16.266], [6.049, 7.687, 5.797], [4.736, 9.654, 10.936], [2.629, 0.649, 5.415], [8.389, 9.409, 10.003], [3.807, 3.672, 14.012], [6.734, 9.429, 7.798], [9.28, 9.691, 7.613], [1.032, 0.646, 7.484], [7.67, 3.286, 10.304], [10.282, 1.858, 10.666], [0.12, 7.923, 10.347], [10.432, 10.447, 5.315], [4.257, 4.004, 6.227], [8.756, 8.047, 12.282], [4.756, 7.021, 11.729], [0.776, 0.591, 10.984], [10.314, 10.072, 11.76], [0.467, 5.274, 8.626], [5.652, 0.024, 11.956], [4.074, 8.745, 13.754], [1.789, 6.875, 12.014], [6.55, 6.152, 6.111], [5.258, 9.562, 22.487], [7.723, 8.143, 21.144], [2.708, 9.686, 22.6], [8.011, 8.891, 14.801], [8.508, 4.447, 17.38], [-0.062, 0.961, 20.541], [10.305, 3.969, 14.829], [10.231, 9.714, 22.643], [9.559, 1.139, 22.29], [1.411, 0.835, 16.982], [0.002, 8.016, 20.595], [0.149, 2.153, 14.087], [9.326, 4.477, 22.157], [1.082, 6.147, 18.786], [6.571, 5.861, 18.99], [9.406, 0.598, 16.284], [4.271, 6.618, 18.156], [9.483, 7.417, 16.658], [2.819, 6.343, 22.528], [7.747, 4.291, 20.973], [5.067, 1.205, 18.185], [0.323, 2.802, 22.436], [8.192, 6.169, 22.618], [6.479, 9.747, 20.917], [0.409, 9.196, 14.319], [6.698, 4.874, 12.28], [5.135, 4.652, 20.532], [2.524, 2.842, 17.053], [5.287, 1.087, 20.681], [5.029, 8.523, 18.281], [3.962, 8.025, 22.038], [1.652, 2.798, 20.911], [7.802, 6.34, 17.5], [2.475, 8.052, 20.624], [1.364, 9.749, 20.994], [3.639, 4.571, 17.006], [4.014, 0.839, 22.291], [-0.008, 7.946, 18.446], [0.013, 4.472, 20.546], [9.384, 7.818, 22.195], [0.132, 6.229, 22.499], [5.185, 8.099, 20.327], [2.553, 4.59, 20.683], [6.276, 10.122, 18.897], [5.54, 1.529, 23.299], [5.014, 4.506, 18.543], [1.389, 8.492, 16.976], [8.41, 2.749, 22.999], [6.688, 6.117, 21.1], [7.863, 9.724, 16.593], [7.798, 0.659, 21.569], [1.187, 2.816, 18.819], [4.082, 4.726, 22.192], [6.606, 4.706, 14.417], [6.081, 5.695, 16.113], [3.844, 2.745, 18.738], [3.659, 10.02, 18.221], [3.238, 2.803, 22.361], [1.107, 9.804, 18.97], [6.716, 6.972, 13.528], [9.064, 2.445, 18.616], [5.311, 6.555, 22.474], [2.492, 0.934, 20.769], [1.446, 6.253, 20.93], [4.096, 6.411, 16.207], [6.852, 8.123, 17.38], [5.77, 4.082, 22.978], [9.114, 6.426, 18.979], [4.37, 10.228, 15.134], [0.009, 5.881, 14.412], [-0.214, 4.468, 18.494], [6.6, 2.596, 22.059], [3.953, 1.457, 16.489], [10.239, 0.871, 18.349], [2.096, 1.152, 11.81], [2.553, 3.468, 14.984], [8.315, 3.983, 14.755], [5.301, 3.242, 14.513], [7.876, 3.145, 17.949], [0.585, 3.904, 16.653], [3.273, 7.086, 13.231], [3.138, 1.152, 13.103], [2.108, 9.846, 17.73], [2.442, 6.787, 15.047], [0.602, 0.51, 15.061], [9.109, 9.621, 18.348], [6.114, 0.168, 16.298], [2.584, 0.521, 14.433], [6.739, 9.563, 12.638], [6.343, 2.94, 18.066], [6.008, 6.313, 12.331], [0.545, 7.542, 15.33]]}, "run_times": ["melt and quench of 2 cells with the learned potential PET-MAD, 64 runs (164 atoms): 2,167 to 7,486 s each on 4 vCPUs (AMD EPYC, Intel Xeon).", "r²SCAN relaxation, 128 runs (164 atoms): 135 to 988 s each on 16 vCPUs (AMD EPYC, Intel Xeon).", "HSE06 single point, 4 runs (164 atoms): 730 to 1,393 s each on 16 vCPUs (AMD EPYC, Intel Xeon)."]}